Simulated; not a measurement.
{"formula": "SrBiO3", "space_group": "C2/c", "property": "doping limits", "method": {"name": "r²SCAN supercells of the charged native defects, at one k-point, corrected for their size, and set against HSE06's band edges", "program": "VASP 6.6.1, with our DFT code for the band edges and the permittivity, and pydefect 0.10.1 for the correction", "known_error": "Where two crystals' limits differed by 0.75 eV or more, the one with the lower value had reached the higher measured carrier density in 26 of 26 p-type pairs, mostly against three oxides, and 36 of 47 n-type ones, and in wide gaps the limits can be too hopeful by 0.7 eV or more."}, "notes": ["The limits are from vacancies of Sr, Bi and O; interstitial Sr, Bi and O; the antisites Sr on Bi, Sr on O, Bi on Sr, Bi on O, O on Sr and O on Bi. Net charges are in brackets, with any spin. The elements' usual charges are no guide here, so each is taken with its electrons paired at growing charges of both signs, up to one that is too great for it, and beyond 4 only as far as its ions' full charges lead. One that involves only Sr keeps its usual charge, though. Unpaired electrons are tried where one of those states has a level for them. A listed state needn't be the defect's stable one anywhere in the gap, and at a high charge may include carriers that the host traps beside it. A defect that rebuilds its bonds in a way that wasn't calculated may cost less, which would make a limit too hopeful. The supercell has 60 atoms, and its images lie 10.3 Å apart. There, at one mean-value k-point, away from Γ, VASP relaxed 212 defect structures with PBEsol, and then, with r²SCAN, each defect's best at each charge that it held. A relaxation stops, often at its first step in the second functional, once it is predicted to gain under 4 meV more in the first or 8 meV in the second, and that gain is counted. One that runs out of steps may have up to 50 meV left. The size correction (after Kumagai and Oba) uses a static permittivity of 23 to 31 by axis.", "A limit is the Fermi level at which the first of these native defects costs nothing, and says nothing of whether a dopant dissolves or is shallow."], "structure": {"cell": {"a": 10.582, "b": 6.047, "c": 10.328, "beta": 109.21}, "sites": [["Sr", "8f", 0.1371, 0.2038, 0.6311], ["Bi", "4c", 0.25, 0.25, 0], ["Bi", "4e", 0, 0.276, 0.25], ["O", "8f", 0.0786, 0.2313, 0.0647], ["O", "8f", 0.1523, 0.4587, 0.8309], ["O", "8f", 0.1759, 0.027, 0.3736]], "relaxed_in": "r²SCAN", "starting_structure": "a calculated one from the Alexandria database"}, "values": {"host_band_gap_eV": 1.38, "p_type_limit_above_valence_band_eV": 0.46, "n_type_limit_below_conduction_band_eV": 0.54, "growth_for_these_limits": "the only one that competing phases leave"}, "ground_state": {"method": "r²SCAN", "program": "our DFT code", "energy_above_hull_meV_per_atom": 14, "magnetic_order": "none"}, "notes_on_the_results": {"notes": ["Aligned by the mean electrostatic potential, HSE06's valence-band top lies 0.37 eV below r²SCAN's, and its conduction-band bottom 0.12 eV above r²SCAN's, whose gap is 0.89 eV with the supercell's settings. These values leave out spin–orbit coupling, which narrows the ground state's gap by 0.07 eV. The chemical potentials are bounded by the crystal's competing phases, calculated in our DFT code with r²SCAN at 0 K, and by O₂ at 1000 K and 1 bar, with free energies from CODATA and the NIST-JANAF tables. Any lower form of its own formula is ignored. These energies put the crystal 11 meV per atom above its competing phases of other formulas, which is within the functional's error, so it is taken as level with them, which narrows the chemical potentials' range or fixes them.", "p-type limit: 0.46 eV, counted from the valence-band top into the gap. With the Fermi level there, the O vacancy (4+) costs nothing. This is with chemical potentials, counted from the elements at 0 K, of −5.53 eV for Sr, −2.32 eV for Bi and −0.70 eV for O, in equilibrium with solid Sr₄Bi₂O₉ (structure by analogy), solid SrBi₂O₄ from the Materials Project and solid Sr₂Bi₂O₇ (structure by analogy). By these energies the crystal can't form from O₂ at 1000 K and 1 bar (−1.10 eV for O). The limit depends on how stable solid Sr₄Bi₂O₉ and solid Sr₂Bi₂O₇ really are, for which only a predicted structure was used.", "In that growth, with the Fermi level at the valence-band top, the formation energies, in the order in which the donors would pin it, are −1.86 eV for the O vacancy (4+), −1.32 eV for interstitial O (4+), −0.96 eV for the O vacancy (3+, spin 1/2), −0.30 eV for Sr on Bi (+), −0.24 eV for interstitial O (2+), 0.26 eV for Bi on Sr (+), 0.69 eV for the O vacancy (2+), 1.96 eV for interstitial Bi (5+), 3.63 eV for Sr on O (4+), 3.05 eV for interstitial Bi (3+), 1.07 eV for the O vacancy (+, spin 1/2), 4.16 eV for Bi on O (3+), 4.30 eV for Sr on O (3+, spin 1/2), 3.57 eV for interstitial Sr (2+), 4.33 eV for Sr on O (2+), 4.41 eV for interstitial Bi (+) and 6.41 eV for Bi on O (+). For a lower form of interstitial Bi (3+), a lower form of Sr on O (2+), a lower form of Sr on O (4+), a lower form of Bi on O (+), a lower form of Bi on O (3+), Bi on O (5+), O on Sr (2+) and O on Bi (+) there is only a rough estimate from PBEsol, by which each would pin the Fermi level later. Around the O vacancy (4+), its 2 nearest Bi (at first 2.13 to 2.23 Å away) move about 0.05 Å outwards, and its nearest Sr (at first 2.54 Å away) moves about 0.15 Å outwards.", "n-type limit: 0.54 eV, counted from the conduction-band bottom into the gap. With the Fermi level there, Sr on Bi (−) costs nothing. This is in the same growth. The limit depends on how stable solid Sr₄Bi₂O₉ and solid Sr₂Bi₂O₇ really are, for which only a predicted structure was used.", "In that growth, with the Fermi level at the conduction-band bottom, the formation energies, in the order in which the acceptors would pin it, are −0.54 eV for Sr on Bi (−), −0.43 eV for Sr on Bi (3−), 0.05 eV for the Sr vacancy (2−), 0.27 eV for the Bi vacancy (5−), 0.20 eV for the Bi vacancy (3−), 0.44 eV for interstitial O (4−), 0.53 eV for the O vacancy (4−), 0.57 eV for interstitial O (3−, spin 1/2), 0.55 eV for the O vacancy (2−), 0.65 eV for interstitial O (2−), 1.19 eV for Bi on Sr (3−), 1.58 eV for O on Bi (3−), 1.14 eV for Bi on Sr (−), 1.60 eV for interstitial O (−, spin 1/2), 1.84 eV for the Bi vacancy (−), 5.71 eV for interstitial Bi (−) and 6.28 eV for Bi on O (−). Where a defect costs more at a greater charge, by these energies it never takes that charge with the Fermi level in the gap. For a lower form of the Bi vacancy (−), a lower form of the Bi vacancy (5−), a lower form of interstitial Bi (−), interstitial Bi (3−), Sr on O (2−), Sr on O (4−), a lower form of Bi on O (−), Bi on O (3−), O on Sr (2−), O on Sr (4−), O on Bi (−), O on Bi (5−) and O on Bi (7−) there is only a rough estimate from PBEsol, by which each would pin the Fermi level later. Sr on Bi (−) has 6 O at 2.34 to 2.44 Å, where Bi had 6 O at 2.23 to 2.41 Å.", "The Bi vacancy (+), interstitial Bi (4+), interstitial O (+), interstitial O (3+), Sr on Bi (3+), Sr on Bi (2+), Bi on Sr (3+), Bi on Sr (2+), Bi on O (7+), O on Sr (4+), O on Bi (3+), O on Bi (2+) and the Bi vacancy (2−) are left out, since each doesn't hold that charge here, and takes electrons from the valence band or from distant atoms. Sr on Bi (2−) and Bi on Sr (2−) are left out, since each doesn't hold that charge here, and gives electrons to the conduction band or to distant atoms. Whether a defect holds a charge was tested only in PBEsol or r²SCAN, so a state that is left out might be held with the Fermi level between r²SCAN's band edge and HSE06's. A hole or an electron in a wide orbital that is made of a band's own states is taken to move with that band's edge from r²SCAN to HSE06. The formation energies above include that change, which is 0.75 eV for the O vacancy (2+), 0.37 eV for the O vacancy (+, spin 1/2), 0.75 eV for the Bi vacancy (−) and 0.37 eV for interstitial O (−, spin 1/2).", "The remaining notes are on the crystal's structure and ground state.", "The crystal lies 14 meV per atom above another structure of this formula, a measured one (COD 1008815) in space group P2_1/c.", "At its size, the gap in r²SCAN is typically 20 to 40% too narrow, by our tests, and can be under half the real one."]}, "run_times": {"this_property": ["Our DFT code, r²SCAN single point (20 atoms, 32 k-points): 10 s on 4 vCPUs (AMD EPYC).", "Our DFT code, HSE06 single point with band energies (20 atoms, 64 k-points, bands at 2 k-points): 3.6 min on 16 vCPUs (Intel Xeon).", "Our DFT code, r²SCAN single point with band energies (20 atoms, 64 k-points, bands at 4 k-points): 13 s on 4 vCPUs (AMD EPYC).", "Our DFT code, r²SCAN DFPT Γ-point phonons, permittivity and Born charges with their ground state (20 atoms, 72 k-points, further k-points of its own for the field's response): 2.0 min on 16 vCPUs (AMD EPYC).", "pydefect, finite-size charge corrections, 246 runs: 2 to 3 s each on 4 vCPUs, summing to 9.2 min.", "Its runs, timed or not, include those on the perfect crystal, and any on an element, but not those behind its hull of competing phases."]}}